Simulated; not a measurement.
{"formula": "MnRu5", "space_group": "P-62m", "property": "Bader charges", "method": {"name": "r²SCAN, with Bader's analysis of the density", "program": "our DFT code", "known_error": "In our tests on over 100 crystals, our DFT code's and VASP's mean charges of an element differed by 0.01 e in the median, and by about 0.3 e at most, in perchlorates, where our DFT code's match a calculation with all the electrons."}, "notes": ["A Bader charge is not an oxidation state: in a salt it's usually smaller, and in an alloy it also counts how the atoms share the space.", "Our own script averages the atoms' charges, and gives any maximum of the density on a bond between two like atoms of a non-metal or metalloid to those atoms.", "Electrons between the atoms, as in an electride, count as an atom's unless the density has a maximum there.", "The remaining notes are on the crystal's structure and ground state.", "A non-collinear magnetic order, of which none was calculated, may be lower.", "r²SCAN can give a metal moments that are too large, or that the real one lacks, and can choose the wrong order."], "caution": "The crystal's structure or ground state is in some doubt; see the notes after the results.", "values": {"mean_charges_e": {"Mn": 0.67, "Ru": -0.13}, "mean_basin_volumes_Å3": {"Mn": 9.9, "Ru": 14.1}}, "structure": {"cell": {"a": 4.657, "c": 4.282}, "sites": [["Mn", "1a", 0, 0, 0], ["Ru", "2c", "1/3", "2/3", 0], ["Ru", "3g", 0.3329, 0, 0.5]], "relaxed_in": "r²SCAN", "starting_structure": "a calculated one from the Alexandria database"}, "ground_state": {"method": "r²SCAN", "program": "our DFT code", "energy_above_hull_meV_per_atom": 46, "magnetic_order": "antiferromagnetic"}, "notes_on_the_results": {"notes": ["The remaining notes are on the crystal's structure and ground state.", "In its magnetic order, a distortion shifts atoms by up to 0.01 Å, which is averaged out in the structure that is given."]}, "run_times": {"this_property": ["Our DFT code, r²SCAN single point with Bader charges (12 atoms, 540 k-points, spin-polarised): 51 s on 16 vCPUs (AMD EPYC)."]}}